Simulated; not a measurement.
{"formula": "Ag2GeS3", "space_group": "Imm2", "property": "Seebeck coefficient against doping and temperature", "of": {"carriers": "electrons"}, "method": {"name": "Boltzmann equation at a constant relaxation time, on HSE06's bands with spin–orbit coupling, as our own script fitted them to its levels and r²SCAN's", "program": "The DFT code and BoltzTraP2 26.3.1", "known_error": "In our tests on 16 doped crystals with gaps under 1 eV in r²SCAN, it missed 66 measured coefficients by 20 μV/K in the median, and nine in ten by under 70."}, "notes": ["BoltzTraP2 interpolated the bands from 156 k-points that symmetry leaves distinct, and misses further points near the edges by about 1 meV.", "Each mass is that of one parabolic band with as many electrons and the same conductivity or Seebeck coefficient. Those are of the electrons alone, and count the undoped crystal's own among them.", "The values without an axis are for grains of all orientations side by side.", "While one sign of carrier conducts, the coefficient depends on how the relaxation time changes with energy, and not on its length. The second set of values has scattering in proportion to the density of states, which in doped crystals missed measurements by more, nearly always falling short, and sometimes had the wrong sign.", "Doping only moves the Fermi level in the static crystal's bands, which is crude at 10²¹ per cm³. Phonon drag and polarons are left out, and whether the crystal can be so doped or so heated isn't calculated.", "The remaining notes are on the crystal's structure and ground state.", "r²SCAN puts Cu's and Ag's filled d levels too high, so such a compound's gap is typically 0.6 to 1.1 eV too narrow, and can close."], "caution": "Some of these results are doubtful; see the notes after them.", "values": {"net_doping_per_cm3": [1e+18, 1e+19, 1e+20, 1e+21], "seebeck_coefficient_microvolt_per_K": {"300 K": [-292, -122, -46, null], "600 K": [-395, -211, -110, null], "900 K": [-431, -297, -170, null]}, "seebeck_coefficient_with_scattering_by_density_of_states_microvolt_per_K": {"300 K": [-235, -76, 5, null], "600 K": [-324, -139, -7, null], "900 K": [-370, -193, -39, null]}, "seebeck_coefficient_by_axis_microvolt_per_K": {"a": {"300 K": [-295, -125, -55, null], "600 K": [-405, -223, -133, null], "900 K": [-444, -324, -199, null]}, "b": {"300 K": [-286, -115, -25, null], "600 K": [-376, -189, -58, null], "900 K": [-412, -247, -94, null]}, "c": {"300 K": [-290, -120, -37, null], "600 K": [-387, -202, -78, null], "900 K": [-413, -266, -118, null]}}, "conductivity_over_relaxation_time_1e18_per_ohm_m_s": {"300 K": [0.14, 1.3, 8.9, null], "600 K": [0.12, 1.1, 8.4, null], "900 K": [0.12, 0.96, 7.7, null]}, "conductivity_over_relaxation_time_by_axis_1e18_per_ohm_m_s": {"a": {"300 K": [0.21, 2.0, 16, null], "600 K": [0.19, 1.9, 16, null], "900 K": [0.21, 1.7, 16, null]}, "b": {"300 K": [0.095, 0.85, 4.4, null], "600 K": [0.077, 0.71, 3.8, null], "900 K": [0.065, 0.52, 3.1, null]}, "c": {"300 K": [0.1, 0.93, 6.1, null], "600 K": [0.087, 0.82, 5.3, null], "900 K": [0.079, 0.64, 4.4, null]}}, "undoped_seebeck_coefficient_microvolt_per_K": {"600 K": -412, "900 K": -290}, "undoped_seebeck_coefficient_with_scattering_by_density_of_states_microvolt_per_K": {"600 K": -662, "900 K": -440}, "undoped_seebeck_coefficient_by_axis_microvolt_per_K": {"a": {"600 K": -312, "900 K": -250}, "b": {"600 K": -618, "900 K": -409}, "c": {"600 K": -498, "900 K": -317}}, "undoped_conductivity_over_relaxation_time_1e18_per_ohm_m_s": {"600 K": 0.0023, "900 K": 0.052}, "undoped_conductivity_over_relaxation_time_by_axis_1e18_per_ohm_m_s": {"a": {"600 K": 0.004, "900 K": 0.098}, "b": {"600 K": 0.0013, "900 K": 0.025}, "c": {"600 K": 0.0016, "900 K": 0.034}}, "undoped_carriers_of_each_sign_per_cm3": {"600 K": 1.5e+16, "900 K": 4.2e+17}, "fermi_level_above_the_conduction_band_bottom_eV": {"300 K": [-0.02, 0.07, 0.28, null], "600 K": [-0.1, 0.03, 0.25, null], "900 K": [-0.21, -0.03, 0.2, null]}, "conductivity_mass_in_electron_masses": {"300 K": [0.21, 0.22, 0.32, null], "600 K": [0.24, 0.25, 0.33, null], "900 K": [0.28, 0.29, 0.37, null]}, "seebeck_mass_in_electron_masses": {"300 K": [0.21, 0.21, 0.33, null], "600 K": [0.23, 0.24, 0.44, null], "900 K": [0.31, 0.33, 0.53, null]}, "highest_power_factor_over_relaxation_time_1e10_W_per_m_K2_s": {"300 K": 9.4, "600 K": 24, "900 K": 39}, "doping_at_that_power_factor_per_cm3": {"300 K": 4e+20, "600 K": 5e+20, "900 K": 5e+20}, "seebeck_coefficient_at_that_power_factor_microvolt_per_K": {"300 K": -59, "600 K": -91, "900 K": -114}, "with_a_coefficient_of_at_least_100_microvolt_per_K": {"highest_power_factor_over_relaxation_time_1e10_W_per_m_K2_s": {"300 K": 1.9, "600 K": 23}, "doping_at_that_power_factor_per_cm3": {"300 K": 8e+18, "600 K": 4e+20}, "seebeck_coefficient_at_that_power_factor_microvolt_per_K": {"300 K": -134, "600 K": -100}}, "gap_of_these_bands_eV": 0.8}, "structure": {"cell": {"a": 3.761, "b": 11.754, "c": 6.039}, "sites": [["Ag", "4d", 0, 0.342, 0], ["Ge", "2a", 0, 0, 0.028], ["S", "2b", 0, 0.5, 0.2902], ["S", "4d", 0, 0.1575, 0.2161]], "relaxed_in": "r²SCAN", "starting_structure": "a calculated one from the Alexandria database"}, "ground_state": {"method": "r²SCAN", "program": "dft", "energy_above_hull_meV_per_atom": 28, "magnetic_order": "none"}, "notes_on_the_results": {"notes": ["The bands are r²SCAN's, corrected by a fit to HSE06's own levels at 53 k-points. Near the edges the fit misses a point that is left out of it by about 1 meV, on average.", "The bands have a gap of 0.80 eV, against a gap of 0.15 eV in r²SCAN with spin–orbit coupling.", "Within 0.3 eV of their bottom, the conduction bands have minima at Γ (one valley).", "The undoped crystal's own electrons and holes change the coefficient by 10 μV/K or more up to 10¹⁸ per cm³ at 900 K, and the second set's often at heavier doping and lower temperature too. Those values hang on the gap, and on giving electrons and holes the same relaxation time.", "The undoped values hang on the gap, and the coefficient above all on the assumption that electrons and holes have the same relaxation time. At 600 K they hold only for a perfect crystal, since a real one's defects can outnumber so few carriers. At 300 K the gap is too wide for the sums to give them.", "A null Seebeck coefficient at one doping is where the Fermi level would lie over 0.5 eV beyond the gap, which wasn't calculated.", "The highest power factor is sought among the dopings of 10¹⁷ to 10²¹ per cm³ that give the coefficient the carriers' own sign, and leave the Fermi level within 0.5 eV of the gap. At 300 and 600 K its coefficient is under 100 μV/K in size, so the carriers' own conduction of heat would leave a poor thermoelectric.", "The remaining notes are on the crystal's structure and ground state.", "The crystal lies 28 meV per atom above another structure of this formula, one from our own calculations in space group Cc.", "Another structure of this formula, one from the Materials Project in space group Cmc2_1, lies 22 meV per atom below the crystal."]}, "run_times": {"this_property": ["r²SCAN+SOC single point with band energies, 3 runs (6 atoms, 135 k-points): from 10 s (bands at 67 k-points) to 11 s (bands at 60 k-points) on 16 vCPUs (AMD EPYC), summing to 31 s.", "r²SCAN+SOC single point with band energies, 4 runs (6 atoms, 135 k-points): from 15 s (bands at 12 k-points) to 18 s (bands at 13 k-points) on 4 vCPUs (AMD EPYC), summing to 64 s.", "Gaussian-process model of a hybrid's correction to the bands, 3 runs: 1 to 2 s each on 4 vCPUs (Intel Xeon), summing to 4 s.", "HSE06+SOC single point with band energies, 2 runs (6 atoms, 45 k-points, light settings): 73 s (bands at 23 k-points) and 1.9 min (bands at 18 k-points) on 16 vCPUs (Intel Xeon).", "BoltzTraP2, band interpolation and Boltzmann transport (6 atoms, 10 bands, 156 irreducible k-points): 15 s on 4 vCPUs (Intel Xeon).", "BoltzTraP2, band interpolation and search for valleys (6 atoms, 10 bands, 156 irreducible k-points): 10 s on 4 vCPUs (Intel Xeon).", "Together these used 65 vCPU-minutes."]}}